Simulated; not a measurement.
{"formula": "Ca3RhSi3", "space_group": "Cmcm", "property": "optical response and colour of a metal", "method": {"name": "r²SCAN", "program": "dft", "known_error": "In our tests on 21 metals, its reflectance near 633 nm missed the measured one by 4 percentage points in the median, but by 19 to 28 in copper, TiN and AuAl₂, and in an earlier test by 38 in VN."}, "notes": ["The spectrum is that of independent particles, without local fields or spin–orbit coupling. The free electrons' damping isn't calculated, but taken as 0.1 eV. The transitions between bands are smeared by 0.1 eV, and their lifetimes, which would smooth peaks and dips, are left out.", "A reflectance is a flat surface's at normal incidence, and the colour is that of its mirror reflection in daylight. They and ε are means over polarisations. The film is free-standing and has that mean ε, and the sunlight is AM1.5G. The sphere is far smaller than the wavelength, and a value for a range is a mean over photon energy.", "The lowest plasmon is taken as the first energy at which ε₁ rises through zero with an ε₂ under 2, or under 5 if that zero is sharp. The strongest peak of energy loss can lie far higher. Over 8 eV ε₁ often grazes zero, so the plasmon can be many eV wide, and another zero could have counted. Its energy hasn't been tested against measurement."], "values": {"unscreened_plasma_energy_of_free_electrons_eV": 2.78, "least_unscreened_plasma_energy_over_polarisations_eV": 1.39, "polarisation_of_plasmon_and_onset": "along a", "lowest_plasmon_eV": 14.67, "interband_onset_eV": null, "reflectance_percent": {"450 nm": 43, "550 nm": 51, "633 nm": 47, "650 nm": 47}, "permittivity_at_633_nm": {"ε1": 4.5, "ε2": 18}, "interband_ε2": {"0.5 eV": 15, "0.75 eV": 17, "1 eV": 16, "1.25 eV": 17, "1.5 eV": 19, "2 eV": 18, "3 eV": 8.8, "5 eV": 7.4}, "colour_CIELAB": {"L*": 76, "a*": -5, "b*": 7, "C*": 8}, "sunlight_absorbed_by_an_opaque_piece_percent": 52, "daylight_through_a_10_nm_film_percent": 29, "width_of_hyperbolic_range_eV": 0.26, "absorption_of_a_small_sphere_in_water_um2_per_um3": {"400 to 700 nm": 19, "700 to 1350 nm": 5.4}, "mean_interband_ε2_from_800_to_2500_nm": 17}, "structure": {"cell": {"a": 4.191, "b": 10.669, "c": 13.146}, "sites": [["Ca", "4c", 0, 0.0149, 0.25], ["Ca", "8f", 0, 0.2727, 0.603], ["Rh", "4a", 0, 0, 0], ["Si", "4c", 0, 0.3128, 0.25], ["Si", "8f", 0, 0.439, 0.0876]], "relaxed_in": "r²SCAN", "starting_structure": "a calculated one from the Alexandria database"}, "ground_state": {"method": "r²SCAN", "program": "dft", "energy_above_hull_meV_per_atom": 82, "magnetic_order": "none"}, "notes_on_the_results": {"notes": ["The free electrons' plasma energy is 2.78 eV (3.9 along a, 1.4 along b and 2.5 along c). The plasmon is given for light polarised along a, where the crystal conducts best. That polarisation's ε₁ first rises through zero at 0.95 eV, but with an ε₂ of 16 that is too damped to count as a plasmon. The lowest zero that is sharp, or has little loss, is the plasmon at 14.67 eV.", "Up to 8 eV, the mean ε₂ of the transitions between bands has a local peak of 19 at 1.6 eV. For light polarised along a, the ε₂ of the transitions between bands is already over 1 at 0.3 eV, the lowest energy that is looked at, so no onset is given. A clear window, in which it stays under 1 just above the plasmon, is looked for only where the plasmon lies under 5 eV.", "At 633 nm, by axis, ε is 4.0 + 15i along a, 7.9 + 11i along b and 1.6 + 26i along c. Depending on the polarisation, it reflects 46% along a, 39% along b and 57% along c, a contrast of 18 points.", "The absorption of a small sphere of it in water has no strong, clear peak between 0.5 and 5 eV, but rises to 63 μm² per μm³ by 5 eV. The sphere's plasmon needs ε₁ near −3.5 and a small ε₂.", "From 0.44 eV to 0.70 eV the crystal is hyperbolic: ε₁ is negative for one polarisation and positive for another, and in both larger in size than ε₂. The loss matters least at 0.56 eV, where ε is −39 + 22i along a, 16 + 10i along b and 11 + 24i along c. Its lower end is set by the positive ε₁, and just beyond it ε is 11 + 11i along b. Its upper end is set by the negative ε₁, and just beyond it ε is −14 + 15i along a."]}, "run_times": {"this_property": ["r²SCAN single point with independent-particle optics (14 atoms, 192 k-points, 184 bands, k·p interpolation between the k-points): 3.1 min on 4 vCPUs (AMD EPYC)."]}}